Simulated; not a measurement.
{"formula": "C15H14BrN2O3V", "space_group": "Pc", "property": "electric field gradients and quadrupole couplings", "method": {"name": "r²SCAN+rVV10", "program": "dft", "known_error": "In our tests on 74 crystals, 83 quadrupole couplings of various elements lay typically 10% from the measured ones, and within 25% four times in five, though small ones can be far off."}, "notes": ["The gradients are for atoms at rest. Vzz is the tensor's principal value of largest size. A coupling is the size of eQVzz/h, for the isotope's tabulated quadrupole moment Q (Stone, IAEA, INDC(NDS)-0833, 2021). A site's number counts its element's sites in the structure's order.", "Our tests had no ²H, and no ¹⁴N in a molecule. Where water or a CH₃, NH₃ or NH₄ group turns, a measured coupling is an average, and can be far smaller.", "The remaining notes are on the crystal's structure and ground state.", "In a crystal of molecules, the gap in r²SCAN+rVV10 was typically 35 to 45% narrower than by G₀W₀ in our tests."], "caution": "Some of these results are doubtful; see the notes after them.", "structure": {"cell": {"a": 12.604, "b": 6.136, "c": 9.48, "beta": 91.77}, "sites": [["N", "2a", -0.0013, 0.1638, 0.0061], ["N", "2a", 0.1913, 0.3212, 0.9659], ["H", "2a", 0.014, 0.0561, 0.0885], ["H", "2a", 0.1571, 0.4196, 0.6048], ["H", "2a", 0.1604, 0.3139, 0.1798], ["H", "2a", 0.2859, 0.4074, 0.4593], ["H", "2a", 0.387, 0.0809, 0.0984], ["H", "2a", 0.4131, 0.3303, 0.2903], ["H", "2a", 0.5216, 0.1726, 0.5096], ["H", "2a", 0.6158, 0.0229, 0.2912], ["H", "2a", 0.6961, 0.3377, 0.7457], ["H", "2a", 0.7143, 0.2917, 0.4424], ["H", "2a", 0.8726, 0.4287, 0.8438], ["H", "2a", 0.8917, 0.1966, 0.5451], ["H", "2a", 0.9741, 0.4229, 0.1498], ["H", "2a", 0.997, 0.5038, 0.9729], ["V", "2a", 0.1167, 0.0558, 0.8597], ["C", "2a", 0.0191, 0.3885, 0.0557], ["C", "2a", 0.1369, 0.4098, 0.0867], ["C", "2a", 0.2678, 0.4326, 0.9142], ["C", "2a", 0.3243, 0.1466, 0.7464], ["C", "2a", 0.3325, 0.3616, 0.8009], ["C", "2a", 0.3938, 0.0826, 0.6408], ["C", "2a", 0.4083, 0.5058, 0.7478], ["C", "2a", 0.4682, 0.2255, 0.5903], ["C", "2a", 0.4743, 0.4378, 0.6433], ["C", "2a", 0.6932, 0.0169, 0.8371], ["C", "2a", 0.7384, 0.2192, 0.8109], ["C", "2a", 0.7486, 0.1333, 0.421], ["C", "2a", 0.8382, 0.2716, 0.8671], ["C", "2a", 0.8482, 0.0819, 0.4784], ["C", "2a", 0.8933, 0.1203, 0.9508], ["O", "2a", 0.0519, 0.1371, 0.7184], ["O", "2a", 0.0894, 0.1946, 0.3969], ["O", "2a", 0.2559, 0.0054, 0.7933], ["Br", "2a", 0.5742, 0.368, 0.065]], "relaxed_in": "r²SCAN+rVV10", "starting_structure": "a measured one from the Crystallography Open Database"}, "values": {"sites": {"N1": {"Vzz_1e21_V_per_m2": -5.53, "asymmetry": 0.6, "isotope": "14N", "quadrupole_coupling_size_MHz": 2.73, "highest_NQR_line_MHz": 2.46}, "N2": {"Vzz_1e21_V_per_m2": -4.91, "asymmetry": 0.19, "isotope": "14N", "quadrupole_coupling_size_MHz": 2.42, "highest_NQR_line_MHz": 1.93}, "H1": {"Vzz_1e21_V_per_m2": 2.55, "asymmetry": 0.14, "isotope": "2H", "quadrupole_coupling_size_MHz": 0.176, "highest_NQR_line_MHz": 0.138}, "H2": {"Vzz_1e21_V_per_m2": 2.68, "asymmetry": 0.07, "isotope": "2H", "quadrupole_coupling_size_MHz": 0.185, "highest_NQR_line_MHz": 0.142}, "H3": {"Vzz_1e21_V_per_m2": 2.62, "asymmetry": 0.03, "isotope": "2H", "quadrupole_coupling_size_MHz": 0.181, "highest_NQR_line_MHz": 0.137}, "H4": {"Vzz_1e21_V_per_m2": 2.62, "asymmetry": 0.08, "isotope": "2H", "quadrupole_coupling_size_MHz": 0.181, "highest_NQR_line_MHz": 0.14}, "H5": {"Vzz_1e21_V_per_m2": 2.89, "asymmetry": 0.06, "isotope": "2H", "quadrupole_coupling_size_MHz": 0.2, "highest_NQR_line_MHz": 0.153}, "H6": {"Vzz_1e21_V_per_m2": 2.85, "asymmetry": 0.07, "isotope": "2H", "quadrupole_coupling_size_MHz": 0.197, "highest_NQR_line_MHz": 0.151}, "H7": {"Vzz_1e21_V_per_m2": 2.85, "asymmetry": 0.06, "isotope": "2H", "quadrupole_coupling_size_MHz": 0.197, "highest_NQR_line_MHz": 0.15}, "H8": {"Vzz_1e21_V_per_m2": 2.9, "asymmetry": 0.07, "isotope": "2H", "quadrupole_coupling_size_MHz": 0.2, "highest_NQR_line_MHz": 0.153}, "H9": {"Vzz_1e21_V_per_m2": 2.87, "asymmetry": 0.06, "isotope": "2H", "quadrupole_coupling_size_MHz": 0.199, "highest_NQR_line_MHz": 0.152}, "H10": {"Vzz_1e21_V_per_m2": 2.85, "asymmetry": 0.06, "isotope": "2H", "quadrupole_coupling_size_MHz": 0.197, "highest_NQR_line_MHz": 0.151}, "H11": {"Vzz_1e21_V_per_m2": 2.91, "asymmetry": 0.08, "isotope": "2H", "quadrupole_coupling_size_MHz": 0.201, "highest_NQR_line_MHz": 0.155}, "H12": {"Vzz_1e21_V_per_m2": 2.85, "asymmetry": 0.08, "isotope": "2H", "quadrupole_coupling_size_MHz": 0.197, "highest_NQR_line_MHz": 0.151}, "H13": {"Vzz_1e21_V_per_m2": 2.72, "asymmetry": 0.05, "isotope": "2H", "quadrupole_coupling_size_MHz": 0.188, "highest_NQR_line_MHz": 0.143}, "H14": {"Vzz_1e21_V_per_m2": 2.7, "asymmetry": 0.05, "isotope": "2H", "quadrupole_coupling_size_MHz": 0.186, "highest_NQR_line_MHz": 0.142}, "V": {"Vzz_1e21_V_per_m2": -6.05, "asymmetry": 0.94, "isotope": "51V", "quadrupole_coupling_size_MHz": 7.61, "highest_NQR_line_MHz": 1.48}, "C1": {"Vzz_1e21_V_per_m2": 3.15, "asymmetry": 0.35}, "C2": {"Vzz_1e21_V_per_m2": 3.13, "asymmetry": 0.38}, "C3": {"Vzz_1e21_V_per_m2": 4.01, "asymmetry": 0.29}, "C4": {"Vzz_1e21_V_per_m2": -3.1, "asymmetry": 0.62}, "C5": {"Vzz_1e21_V_per_m2": 1.44, "asymmetry": 0.43}, "C6": {"Vzz_1e21_V_per_m2": 2.25, "asymmetry": 0.17}, "C7": {"Vzz_1e21_V_per_m2": 2.74, "asymmetry": 0.07}, "C8": {"Vzz_1e21_V_per_m2": 3.03, "asymmetry": 0.22}, "C9": {"Vzz_1e21_V_per_m2": -2.94, "asymmetry": 0.95}, "C10": {"Vzz_1e21_V_per_m2": 2.71, "asymmetry": 0.16}, "C11": {"Vzz_1e21_V_per_m2": 3.02, "asymmetry": 0.1}, "C12": {"Vzz_1e21_V_per_m2": 3.01, "asymmetry": 0.11}, "C13": {"Vzz_1e21_V_per_m2": 2.34, "asymmetry": 0.22}, "C14": {"Vzz_1e21_V_per_m2": 2.56, "asymmetry": 0.21}, "C15": {"Vzz_1e21_V_per_m2": -3.01, "asymmetry": 0.21}, "O1": {"Vzz_1e21_V_per_m2": 3.91, "asymmetry": 0.95, "isotope": "17O", "quadrupole_coupling_size_MHz": 2.42, "highest_NQR_line_MHz": 0.646}, "O2": {"Vzz_1e21_V_per_m2": 4.87, "asymmetry": 0.5, "isotope": "17O", "quadrupole_coupling_size_MHz": 3.02, "highest_NQR_line_MHz": 0.866}, "O3": {"Vzz_1e21_V_per_m2": 12.5, "asymmetry": 0.5, "isotope": "17O", "quadrupole_coupling_size_MHz": 7.74, "highest_NQR_line_MHz": 2.22}, "Br": {"Vzz_1e21_V_per_m2": 75.6, "asymmetry": 0.08, "Vzz_axis": "towards a neighbouring C", "isotope": "79Br", "quadrupole_coupling_size_MHz": 564, "highest_NQR_line_MHz": 282}}}, "ground_state": {"method": "r²SCAN+rVV10", "program": "dft", "energy_above_hull_meV_per_atom": 231, "magnetic_order": "none"}, "notes_on_the_results": {"notes": ["Among the atoms of Br, Vzz lies along 2 different directions.", "By Löwdin's projections, Br's p orbital along the axis of Vzz holds 1.19 electrons, and the two across it 1.94 each on average. These counts move charge from anions to cations, so they compare only between sites with like neighbours, and to about 0.03 electron. In our tests such counts followed large changes of a gradient, but not always those of about 10%.", "Where the asymmetry is near 1, Vzz's sign and axis say little."]}, "run_times": {"this_property": ["r²SCAN+rVV10 single point with electric field gradients (72 atoms, 48 k-points): 67 s on 16 vCPUs (Intel Xeon).", "r²SCAN+rVV10 single point (72 atoms, 48 k-points): 1.7 min on 16 vCPUs (Intel Xeon).", "Together these used 45 vCPU-minutes."]}}